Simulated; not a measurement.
{"formula": "CsK2Yb(PO4)2", "space_group": "P-3m1", "property": "Raman spectrum", "method": {"name": "harmonic modes at Γ, from force constants by displacements in r²SCAN", "program": "The DFT code, with our own scripts for the modes and their symmetries", "known_error": "In our tests on 11 magnets with a gap, ten of them with a U, half of 62 measured Raman lines were met within 1.2%, and nine in ten within 3.8%."}, "notes": ["Only a few kinds of bond are examined in naming a mode's motion, so it may also stretch others.", "Scattering by magnons is left out.", "The values leave out spin–orbit coupling.", "The remaining notes are on the crystal's structure and ground state.", "r²SCAN binds trivalent Yb too weakly, by about 0.6 eV for each Yb atom beyond its usual error, and divalent YbCl₂ by 0.4, in our tests against measurement. It also puts Yb's filled 4f levels too high, which narrows the gap of a compound of divalent Yb or closes it.", "Beside the open 4f shell of trivalent Ce, Eu or Yb, the gap in r²SCAN usually opens at the 4f levels, and was 4 to 8 times too narrow in our tests on five oxides.", "With spin–orbit coupling a gap in r²SCAN is usually too narrow, so it needn't be nearer the real one than the gap without.", "r²SCAN can choose the wrong magnetic order, or give one to a crystal that really has none."], "caution": "The crystal's structure or ground state is in some doubt; see the notes after the results.", "structure": {"cell": {"a": 5.64, "c": 7.903}, "sites": [["Cs", "1a", 0, 0, 0], ["K", "2d", "1/3", "2/3", 0.2579], ["Yb", "1b", 0, 0, 0.5], ["P", "2d", "1/3", "2/3", 0.7296], ["O", "2d", "1/3", "2/3", 0.9209], ["O", "6i", 0.1845, 0.8155, 0.6607]], "relaxed_in": "r²SCAN", "starting_structure": "a measured one from the Crystallography Open Database"}, "values": {"lines_allowed_by_symmetry": 11, "strongest_line_cm-1": null, "strongest_line_percent_of_area": null, "strongest_line_efficiency_1e-9_per_cm_per_sr": null, "total_efficiency_1e-9_per_cm_per_sr": null, "lines": [{"frequency_cm-1": 59, "symmetry": "Eg", "kinetic_energy_and_motion": "O 75%, K 20%; turns PO₄ groups"}, {"frequency_cm-1": 103, "symmetry": "A1g", "kinetic_energy_and_motion": "K 99%"}, {"frequency_cm-1": 149, "symmetry": "Eg", "kinetic_energy_and_motion": "K 76%, O 24%"}, {"frequency_cm-1": 190, "symmetry": "Eg", "kinetic_energy_and_motion": "O 75%, P 20%; shifts PO₄ groups"}, {"frequency_cm-1": 219, "symmetry": "A1g", "kinetic_energy_and_motion": "O 63%, P 36%; shifts PO₄ groups"}, {"frequency_cm-1": 409, "symmetry": "Eg", "kinetic_energy_and_motion": "O 100%; bends PO₄ groups"}, {"frequency_cm-1": 552, "symmetry": "A1g", "kinetic_energy_and_motion": "O 79%, P 20%; bends PO₄ groups"}, {"frequency_cm-1": 576, "symmetry": "Eg", "kinetic_energy_and_motion": "O 65%, P 35%; bends PO₄ groups"}, {"frequency_cm-1": 971, "symmetry": "Eg", "kinetic_energy_and_motion": "O 61%, P 39%; stretches P–O antisymmetrically"}, {"frequency_cm-1": 992, "symmetry": "A1g", "kinetic_energy_and_motion": "O 100%; stretches P–O symmetrically"}, {"frequency_cm-1": 1150, "symmetry": "A1g", "kinetic_energy_and_motion": "O 57%, P 43%; stretches P–O antisymmetrically"}], "optical_modes_by_where_symmetry_allows_them": {"Raman": "5A1g + 6Eg", "infrared": "6A2u + 7Eu", "neither Raman nor infrared": "A1u + A2g"}}, "ground_state": {"method": "r²SCAN", "program": "dft", "energy_above_hull_meV_per_atom": 0, "magnetic_order": "ferromagnetic", "kind_of_order_is_decided_in_this_method": false}, "notes_on_the_results": {"notes": ["The lines' areas aren't calculated. The DFT code gives a magnet's only in a GGA, and in PBEsol without a U this one has no gap, or almost none.", "A separate calculation of its harmonic spectrum, by frozen waves, found no imaginary mode at its own wavevectors.", "The remaining notes are on the crystal's structure and ground state.", "The magnetic order is undecided, since the lowest states are too close to rank with confidence.", "The gap depends on the order: in r²SCAN and on the same k-points, another state, with opposed spins and no net moment, has a gap that is 0.07 eV wider."]}, "run_times": {"this_property": ["r²SCAN finite-difference Γ-point phonons with their ground state, 2 runs (14 atoms, spin-polarised): 5.7 min (144 k-points) and 12 min (525 k-points) on 16 vCPUs.", "PBEsol single point (14 atoms, 48 k-points, spin-polarised): 9 s on 4 vCPUs (Intel Xeon).", "Together these used 4.8 vCPU-hours."]}}